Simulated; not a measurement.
{"formula": "Cr2Ta2O11", "space_group": "R-3m", "property": "orbital make-up of the electronic states", "method": {"name": "r²SCAN+rVV10, with Löwdin's projections of the states", "program": "our DFT code", "known_error": "In our tests on 61 crystals, our DFT code and VASP agreed within 0.05 eV on a centre and 1 point on a share nine times in ten, but another choice of orbitals often changes a share by 10 to 60% of itself, and typically moves a centre by 0.1 eV, or by 0.3 for an early metal's d and 0.7 for a metal's p."}, "notes": ["Our DFT code projects the states on free atoms' orbitals, made orthogonal by Löwdin's method, and our own script averages over energy, so counts and shares are approximate.", "A shell's centre is the mean energy of the middle 80% of its filled states, over all its element's atoms, and its marks are the means around their 10% and 90% points. Its count includes its share of the bonds, so a formally empty shell has one too.", "What a shell has below the lowest energy that is counted, as in the 2s bands of N, O and F, is left out, so its count can be short.", "Energies are from the valence-band top, and states are counted down to −12 eV. A shell may have gaps between its marks, so its centre is a mean and needn't be a level. Weight in a distant band can pull a mark far out, and the centre too.", "The shares of the highest filled and the lowest empty state are means over any states that are degenerate with them. Those within 0.3 eV can differ, since a flatter band nearby can outweigh that state.", "The rest of the states lies in shells that aren't named, such as most elements' outer s, or in no orbital, as between the atoms. Most metals' empty p shells aren't projected on, so their neighbours' counts and shares take in part of that weight.", "These states are calculated without spin–orbit coupling, which would split Ta 5d.", "The remaining notes are on the crystal's structure and ground state.", "The gap in r²SCAN+rVV10 is typically 20 to 30% too narrow, by our tests."], "structure": {"cell": {"a": 5.527, "c": 23.794}, "sites": [["Cr", "6c", 0, 0, 0.3815], ["Ta", "6c", 0, 0, 0.1236], ["O", "6c", 0, 0, 0.3157], ["O", "9d", 0.5, 0, 0.5], ["O", "18h", 0.1645, 0.8355, 0.5957]], "relaxed_in": "r²SCAN+rVV10", "starting_structure": "a calculated one from the Open Quantum Materials Database"}, "values": {"filled_shells": {"Cr 3d": {"electrons_per_atom": 3.9, "centre_eV": -3.9, "lower_mark_eV": -5.2, "upper_mark_eV": -2.5}, "Ta 5d": {"electrons_per_atom": 2.3, "centre_eV": -3.79, "lower_mark_eV": -5.6, "upper_mark_eV": -2.0}, "O 2p": {"electrons_per_atom": 4.7, "centre_eV": -2.41, "lower_mark_eV": -4.9, "upper_mark_eV": -0.5}}, "shares_within_0.3_eV_of_the_valence_band_top_percent": {"O 2p": 99, "the rest": 1}, "shares_within_0.3_eV_of_the_conduction_band_bottom_percent": {"Cr 3d": 47, "O 2p": 27, "Ta 5d": 22, "the rest": 4}, "shares_of_the_highest_filled_state_percent": {"O 2p": 100}, "shares_of_the_lowest_empty_state_percent": {"Cr 3d": 47, "Ta 5d": 26, "O 2p": 23, "the rest": 4}}, "ground_state": {"method": "r²SCAN+rVV10", "program": "our DFT code", "energy_above_hull_meV_per_atom": 0, "magnetic_order": "none"}, "run_times": {"this_property": ["Our DFT code, r²SCAN+rVV10 single point with density of states (15 atoms, 6×6×6 k-mesh, 12×12×12 k-mesh for the density of states): 24 s on 16 vCPUs (AMD EPYC)."]}}